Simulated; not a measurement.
{"formula": "LaTeF", "space_group": "P6_3/mmc", "property": "phonon spectrum", "method": {"name": "harmonic phonons by finite displacements in r²SCAN", "program": "The DFT code for the forces and phonopy 4.13 for the interpolation, with our own scripts for the force constants and sums", "known_error": "In our tests of r²SCAN on insulators without moments, the highest optical frequency at Γ, without any longitudinal shift, was typically 1.3% from the measured one (91 crystals) and the entropy at 298 K 1.2% (62), with nine in ten within about 6 and 4%, but one soft polar mode was 30% too low."}, "notes": ["The force constants are from frozen waves at 8 distinct wavevectors, on a superlattice that is at least 17 Å across.", "The LO–TO splitting is from Born charges and ε∞ found by perturbation theory with r²SCAN.", "The optical frequencies at Γ are without the shift of the longitudinal modes.", "The sums over the modes are given whether or not the crystal survives to each temperature, and leave out anharmonicity and thermal expansion.", "An instability between the calculated wavevectors could be missed, as could a weak one to a uniform strain.", "The Debye temperature is that of a Debye spectrum with the same mean frequency, and can lie far from the usual one, which rests on the sound waves.", "The dispersion's lines are in the reciprocal axes of the conventional cell, and run from Γ up to the wave that doubles the primitive cell. A point with * is interpolated, which is least sure for the lowest branches, and can make a real mode imaginary. At ζ = 0 the longitudinal modes have their shift for that direction.", "The values leave out spin–orbit coupling.", "The remaining notes are on the crystal's structure and ground state.", "The gap in r²SCAN is typically 20 to 30% too narrow, by our tests.", "With spin–orbit coupling a gap in r²SCAN is usually too narrow, so it needn't be nearer the real one than the gap without."], "structure": {"cell": {"a": 4.312, "c": 9.073}, "sites": [["La", "2c", "1/3", "2/3", 0.25], ["Te", "2a", 0, 0, 0], ["F", "2d", "1/3", "2/3", 0.75]], "relaxed_in": "r²SCAN", "starting_structure": "a calculated one, made by putting other elements into a structure from the Materials Project or the Crystallography Open Database and relaxing it with the learned potential PET-OMat"}, "values": {"has_imaginary_modes": false, "highest_frequency_cm-1": 305, "optical_frequencies_at_gamma_cm-1": [75, 75, 82, 82, 102, 102, 121, 130, 135, 217, 243, 243, 248, 254, 254], "highest_longitudinal_frequency_at_gamma_cm-1": 305, "frequencies_at_zone_boundary_cm-1": {"A": [45, 45, 45, 45, 74, 74, 97, 97, 97, 97, 167, 167, 246, 246, 248, 248, 248, 248], "M": [62, 68, 90, 92, 94, 95, 97, 99, 108, 115, 144, 172, 212, 223, 241, 247, 263, 292], "L": [76, 76, 76, 76, 99, 99, 102, 102, 109, 109, 157, 157, 219, 219, 244, 244, 275, 275]}, "dispersion_cm-1": {"(ζ, 0, 0)": {"ζ = 0": [0, 0, 0, 75, 75, 82, 82, 102, 121, 130, 133, 135, 217, 243, 248, 254, 254, 305], "ζ = 1/8*": [26, 28, 49, 76, 83, 83, 87, 103, 120, 126, 128, 135, 217, 241, 243, 253, 256, 305], "ζ = 1/4": [48, 54, 80, 81, 86, 87, 102, 103, 117, 118, 123, 145, 218, 227, 242, 251, 259, 301], "ζ = 3/8*": [62, 66, 81, 88, 89, 96, 101, 105, 108, 115, 137, 163, 215, 223, 240, 249, 262, 295], "ζ = 1/2": [62, 68, 90, 92, 94, 95, 97, 99, 108, 115, 144, 172, 212, 223, 241, 247, 263, 292]}, "(ζ, ζ, 0)": {"ζ = 0": [0, 0, 0, 75, 75, 82, 82, 102, 121, 130, 133, 135, 217, 243, 248, 254, 254, 305], "ζ = 1/6*": [57, 61, 79, 85, 87, 97, 97, 107, 115, 116, 129, 144, 219, 223, 245, 249, 259, 297], "ζ = 1/4": [72, 77, 79, 92, 97, 97, 105, 108, 111, 117, 143, 153, 216, 219, 246, 249, 264, 279], "ζ = 1/3*": [74, 74, 94, 94, 95, 101, 101, 106, 108, 137, 144, 144, 217, 217, 246, 253, 267, 267], "ζ = 1/2": [62, 68, 90, 92, 94, 95, 97, 99, 108, 115, 144, 172, 212, 223, 241, 247, 263, 292]}, "(0, 0, ζ)": {"ζ = 0": [0, 0, 0, 75, 75, 82, 82, 102, 102, 130, 135, 177, 243, 243, 244, 248, 254, 254], "ζ = 1/8*": [12, 12, 19, 70, 70, 85, 85, 102, 102, 120, 144, 176, 243, 243, 244, 248, 254, 254], "ζ = 1/4*": [23, 23, 38, 63, 63, 90, 90, 101, 101, 106, 153, 174, 244, 244, 244, 247, 252, 252], "ζ = 3/8*": [34, 34, 55, 55, 56, 90, 94, 94, 99, 99, 161, 171, 245, 246, 246, 247, 250, 250], "ζ = 1/2": [45, 45, 45, 45, 74, 74, 97, 97, 97, 97, 167, 167, 246, 246, 248, 248, 248, 248]}}, "density_of_states": {"bin_width_cm-1": 20, "percent_of_modes": [0, 1, 3, 14, 14, 23, 4, 7, 1, 0, 7, 4, 12, 7, 3, 0]}, "mean_frequency_cm-1": 149, "mean_frequency_by_element_cm-1": {"La": 110, "Te": 97, "F": 238}, "debye_temperature_of_the_mean_frequency_K": 285, "widest_gap_cm-1": 35, "branch_groups": [{"branches": 12, "range_cm-1": [0, 177], "kinetic_energy_percent": {"Te": 49, "La": 48}}, {"branches": 6, "range_cm-1": [212, 305], "kinetic_energy_percent": {"F": 94}}], "zero_point_energy_meV_per_atom": 27.6, "vibrational_free_energy_meV_per_atom": {"50 K": 27, "100 K": 22, "200 K": 0, "298 K": -34, "600 K": -179, "1000 K": -432}, "vibrational_entropy_J_per_K_mol_atoms": {"50 K": 4.8, "100 K": 14.0, "200 K": 27.9, "298 K": 37.1, "600 K": 54.1, "1000 K": 66.7}, "isochoric_heat_capacity_J_per_K_mol_atoms": {"50 K": 9.3, "100 K": 17.2, "200 K": 22.3, "298 K": 23.7, "600 K": 24.6, "1000 K": 24.8}, "isochoric_specific_heat_at_298_K_J_per_g_K": 0.249, "mean_on_site_force_constant_N_per_m": {"La": 113, "Te": 79, "F": 66}, "rms_displacement_along_one_axis_at_298_K_Å": {"La": 0.083, "Te": 0.091, "F": 0.101}, "rms_displacement_along_one_axis_at_0_K_Å": {"La": 0.036, "Te": 0.039, "F": 0.063}, "rms_displacement_by_axis_at_298_K_Å": {"La": {"c": 0.09, "perpendicular to c": 0.079}, "Te": {"c": 0.083, "perpendicular to c": 0.094}, "F": {"c": 0.108, "perpendicular to c": 0.097}}}, "ground_state": {"method": "r²SCAN", "program": "dft", "energy_above_hull_meV_per_atom": 9, "magnetic_order": "none"}, "notes_on_the_results": {"notes": ["The zone's boundary is listed only where a wave doubles the cell. The softest mode there has 52% of its kinetic energy on La and 43% on Te, and moves the atoms mostly perpendicular to c.", "The remaining notes are on the crystal's structure and ground state.", "The crystal lies 9 meV per atom above another structure of this formula, one from OQMD in space group P-6m2."]}, "run_times": {"this_property": ["r²SCAN single point, 7 runs (6 atoms, 256 k-points): 11 to 39 s each on 4 vCPUs (AMD EPYC), summing to 3.3 min.", "r²SCAN single point, 21 runs: from 11 s (12 atoms, 128 k-points) to 38 s (24 atoms, 64 k-points) on 16 vCPUs (AMD EPYC), summing to 8.6 min.", "r²SCAN DFPT permittivity and Born charges with their ground state (6 atoms, 196 k-points, further k-points of its own for the field's response): 31 s on 4 vCPUs (AMD EPYC).", "phonopy, phonon spectrum and thermal properties from given force constants (6 atoms): 2 s on 4 vCPUs (AMD EPYC).", "phonopy, phonon density of states from given force constants (6 atoms): 2 s on 4 vCPUs (AMD EPYC).", "phonopy, phonon dispersion from given force constants (6 atoms): 1 s on 4 vCPUs (AMD EPYC).", "Together these used 2.5 vCPU-hours."]}}